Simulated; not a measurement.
{"formula": "Ca3Pd4Sn2", "space_group": "C2/m", "property": "Mössbauer parameters", "of": {"nucleus": "119Sn"}, "method": {"name": "r²SCAN", "program": "dft", "known_error": "In our tests its isomer shifts missed 27 measured ones by 0.12 mm/s on average, and its splittings were typically a quarter off, and too large for tin(II)."}, "notes": ["The parameters are for atoms at rest. Velocities are for the γ ray of 23.87 keV. The splitting has the sign of eQVzz, for the excited level's tabulated quadrupole moment Q of −132 mb (Stone, IAEA, INDC(NDS)-0833, 2021).", "The isomer shift is against CaSnO₃ or SnO₂, from the density at the nucleus by a straight line that is fitted to the measured shifts of 27 sites. How well it ranks similar crystals hasn't been tested.", "Spin–orbit coupling is left out, which can move the gradients at and beside Sn. In our tests it moved some heavy elements' by next to nothing, and Bi's in Bi₂Se₃ by over half."], "values": {"sites": {"Sn": {"isomer_shift_mm_per_s": 1.71, "quadrupole_splitting_mm_per_s": -1.16, "Vzz_1e21_V_per_m2": 13.9, "asymmetry": 0.2, "Vzz_axis": "at 82° to its shortest bond (to Pd)"}}}, "structure": {"cell": {"a": 10.351, "b": 4.535, "c": 8.771, "beta": 97.91}, "sites": [["Ca", "2a", 0, 0, 0], ["Ca", "4i", 0.3751, 0, 0.6117], ["Pd", "4i", 0.0876, 0, 0.6325], ["Pd", "4i", 0.2731, 0, 0.9132], ["Sn", "4i", 0.3186, 0, 0.2231]], "relaxed_in": "r²SCAN", "starting_structure": "a calculated one from the Alexandria database"}, "ground_state": {"method": "r²SCAN", "program": "dft", "energy_above_hull_meV_per_atom": 48, "magnetic_order": "none"}, "notes_on_the_results": {"notes": ["By Löwdin's projections, Sn's valence shell holds 1.40 s and 3.12 p electrons, of which the p orbital along the axis of Vzz holds 1.04 electrons, and the two across it 1.04 each on average. These counts move charge from anions to cations, so they compare only between sites with like neighbours, and to about 0.03 electron. In our tests an imbalance of under 0.2 electron followed the gradient poorly. In a few test crystals an s electron was worth about +3.6 mm/s of shift, and a p electron −0.4."]}, "run_times": {"this_property": ["r²SCAN single point with electric field gradients, 2 runs (9 atoms): 19 s (960 k-points) and 39 s (2,160 k-points) on 16 vCPUs (AMD EPYC).", "r²SCAN single point (9 atoms, 450 k-points): 15 s on 16 vCPUs (AMD EPYC).", "Together these used 19 vCPU-minutes."]}}